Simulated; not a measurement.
{"formula": "C7H5N", "space_group": "Pc", "property": "phonon spectrum", "method": {"name": "harmonic phonons by finite displacements in r²SCAN+rVV10", "program": "The DFT code for the forces and phonopy 4.13 for the interpolation, with our own scripts for the force constants and sums", "known_error": "In our tests of r²SCAN on insulators without moments, the highest optical frequency at Γ, without any longitudinal shift, was typically 1.3% from the measured one (91 crystals) and the entropy at 298 K 1.2% (62), with nine in ten within about 6 and 4%, but one soft polar mode was 30% too low."}, "notes": ["The force constants are from frozen waves at 8 distinct wavevectors, on a superlattice that is at least 7 Å across.", "The LO–TO splitting is from Born charges and ε∞ found by perturbation theory with r²SCAN.", "The optical frequencies at Γ are without the shift of the longitudinal modes.", "The sums over the modes are given whether or not the crystal survives to each temperature, and leave out anharmonicity and thermal expansion.", "The low modes, which move whole molecules or free atoms against one another, weren't tested against measurement.", "An instability between the calculated wavevectors could be missed, as could a weak one to a uniform strain.", "The Debye temperature is that of a Debye spectrum with the same mean frequency, and can lie far from the usual one, which rests on the sound waves.", "The dispersion's lines are in the reciprocal axes of the conventional cell, and run from Γ up to the wave that doubles the primitive cell. A point with * is interpolated, which is least sure for the lowest branches, and can make a real mode imaginary. At ζ = 0 the longitudinal modes have their shift for that direction. On a superlattice under 10 Å across, a low mode with * can be off by half or more, as one was in our test of HfVGe.", "Wavevectors q are in the reciprocal axes of the conventional cell.", "The remaining notes are on the crystal's structure and ground state.", "In a crystal of molecules, the gap in r²SCAN+rVV10 was typically 35 to 45% narrower than by G₀W₀ in our tests."], "caution": "Some of these results are doubtful; see the notes after them.", "structure": {"cell": {"a": 3.703, "b": 5.894, "c": 12.044, "beta": 95.31}, "sites": [["C", "2a", 0, 0.0143, 0], ["C", "2a", 0.1527, 0.1219, 0.5629], ["C", "2a", 0.3242, 0.2762, 0.6411], ["C", "2a", 0.3761, 0.2164, 0.7543], ["C", "2a", 0.4441, 0.4905, 0.6105], ["C", "2a", 0.6047, 0.3682, 0.1927], ["C", "2a", 0.6434, 0.4435, 0.3024], ["H", "2a", 0.2864, 0.0513, 0.7813], ["H", "2a", 0.4119, 0.4552, 0.024], ["H", "2a", 0.7017, 0.202, 0.1711], ["H", "2a", 0.7696, 0.337, 0.3687], ["H", "2a", 0.8536, 0.1363, 0.9468], ["N", "2a", 0.5318, 0.3518, 0.8329]], "relaxed_in": "r²SCAN+rVV10", "starting_structure": "a measured one from the Crystallography Open Database"}, "values": {"has_imaginary_modes": null, "highest_frequency_cm-1": 3278, "optical_frequencies_at_gamma_cm-1": [47, 54, 71, 79, 89, 100, 113, 124, 136, 179, 187, 192, 207, 345, 350, 404, 404, 486, 490, 531, 534, 553, 553, 640, 645, 724, 728, 748, 750, 794, 799, 823, 829, 835, 836, 951, 952, 982, 986, 1022, 1024, 1034, 1041, 1063, 1064, 1144, 1145, 1219, 1219, 1240, 1241, 1306, 1306, 1360, 1362, 1437, 1439, 1500, 1502, 1590, 1590, 1610, 1612, 2158, 2158, 3127, 3128, 3133, 3133, 3152, 3152, 3183, 3183, 3261, 3272], "highest_longitudinal_frequency_at_gamma_cm-1": 3278, "frequencies_at_zone_boundary_cm-1": {"q = (0, 0, 1/2)": [22, 22, 43, 43, 65, 65, 74, 74, 106, 106, 130, 130, 186, 186, 198, 198, 348, 348, 404, 404, 488, 488, 533, 533, 553, 553, 643, 643, 727, 727, 749, 749, 796, 796, 829, 829, 836, 836, 951, 951, 984, 984, 1023, 1023, 1038, 1038, 1064, 1064, 1145, 1145, 1219, 1219, 1240, 1240, 1306, 1306, 1361, 1361, 1438, 1438, 1502, 1502, 1591, 1591, 1611, 1611, 2158, 2158, 3128, 3128, 3133, 3133, 3152, 3152, 3183, 3183, 3272, 3272], "q = (0, 1/2, 0)": [39, 45, 53, 64, 74, 79, 86, 87, 93, 93, 98, 100, 175, 179, 187, 205, 350, 353, 412, 412, 486, 492, 532, 534, 554, 555, 639, 642, 729, 729, 746, 748, 797, 798, 825, 827, 837, 838, 946, 947, 982, 985, 1023, 1025, 1034, 1036, 1065, 1066, 1146, 1148, 1218, 1222, 1239, 1240, 1307, 1308, 1356, 1360, 1438, 1439, 1503, 1503, 1590, 1590, 1613, 1614, 2158, 2159, 3127, 3127, 3134, 3134, 3152, 3152, 3183, 3183, 3262, 3272], "q = (0, 1/2, 1/2)": [43, 43, 49, 49, 74, 74, 90, 90, 92, 92, 106, 106, 176, 176, 196, 196, 352, 352, 412, 412, 489, 489, 533, 533, 554, 554, 641, 641, 729, 729, 747, 747, 797, 797, 826, 826, 837, 837, 947, 947, 983, 983, 1024, 1024, 1035, 1035, 1065, 1065, 1147, 1147, 1220, 1220, 1240, 1240, 1307, 1307, 1358, 1358, 1438, 1438, 1503, 1503, 1590, 1590, 1614, 1614, 2159, 2159, 3127, 3127, 3134, 3134, 3152, 3152, 3183, 3183, 3266, 3266], "q = (1/2, 1/2, 0)": [53, 70, 74, 86, 89, 95, 107, 113, 117, 117, 141, 143, 179, 180, 195, 198, 358, 358, 415, 418, 485, 491, 532, 532, 556, 556, 637, 643, 732, 733, 756, 758, 794, 799, 819, 819, 840, 845, 949, 950, 985, 987, 1026, 1027, 1034, 1035, 1063, 1064, 1144, 1144, 1219, 1219, 1238, 1239, 1309, 1309, 1359, 1359, 1436, 1438, 1501, 1501, 1589, 1589, 1610, 1612, 2158, 2160, 3127, 3127, 3133, 3134, 3151, 3151, 3183, 3183, 3262, 3266], "q = (1/2, 0, 1/2)": [59, 59, 79, 79, 83, 83, 108, 108, 131, 131, 142, 142, 190, 190, 201, 201, 354, 354, 409, 409, 488, 488, 532, 532, 556, 556, 640, 640, 730, 730, 761, 761, 796, 796, 820, 820, 839, 839, 955, 955, 986, 986, 1025, 1025, 1035, 1035, 1063, 1063, 1146, 1146, 1217, 1217, 1238, 1238, 1307, 1307, 1359, 1359, 1438, 1438, 1502, 1502, 1588, 1588, 1612, 1612, 2159, 2159, 3127, 3127, 3134, 3134, 3151, 3151, 3183, 3183, 3264, 3264], "q = (1/2, 0, 0)": [63, 67, 70, 74, 87, 91, 103, 107, 130, 134, 139, 142, 183, 188, 202, 208, 353, 356, 409, 409, 486, 490, 532, 532, 555, 556, 639, 642, 729, 731, 760, 762, 795, 798, 819, 822, 838, 839, 955, 955, 985, 987, 1025, 1025, 1034, 1036, 1063, 1063, 1146, 1146, 1217, 1217, 1237, 1240, 1307, 1307, 1359, 1359, 1438, 1439, 1501, 1502, 1587, 1588, 1610, 1613, 2158, 2160, 3127, 3127, 3134, 3134, 3151, 3152, 3183, 3183, 3262, 3267], "q = (1/2, 1/2, 1/2)": [64, 64, 82, 82, 88, 88, 110, 110, 117, 117, 141, 141, 181, 181, 195, 195, 358, 358, 416, 416, 488, 488, 532, 532, 556, 556, 640, 640, 733, 733, 757, 757, 797, 797, 819, 819, 843, 843, 949, 949, 986, 986, 1027, 1027, 1035, 1035, 1063, 1063, 1144, 1144, 1219, 1219, 1239, 1239, 1309, 1309, 1359, 1359, 1437, 1437, 1501, 1501, 1589, 1589, 1611, 1611, 2159, 2159, 3127, 3127, 3134, 3134, 3151, 3151, 3183, 3183, 3264, 3264]}, "dispersion_cm-1": {"(ζ, 0, 0)": {"ζ = 0": [0, 0, 0, 47, 54, 72, 81, 89, 100, 113, 127, 136, 179, 187, 192, 207, 345, 350, 404, 405, 486, 491, 531, 534, 553, 553, 640, 645, 728, 730, 748, 752, 794, 799, 823, 829, 835, 839, 951, 951, 982, 986, 1022, 1024, 1034, 1041, 1063, 1064, 1144, 1145, 1219, 1220, 1240, 1241, 1306, 1306, 1360, 1362, 1437, 1439, 1500, 1502, 1590, 1591, 1610, 1612, 2158, 2158, 3127, 3128, 3133, 3133, 3152, 3152, 3183, 3183, 3267, 3272], "ζ = 1/4*": [43, 45, 60, 74, 77, 81, 92, 96, 111, 111, 135, 143, 182, 192, 198, 202, 350, 352, 407, 407, 488, 488, 532, 533, 554, 555, 639, 644, 729, 730, 754, 757, 796, 797, 821, 825, 838, 839, 953, 953, 984, 986, 1023, 1025, 1034, 1038, 1063, 1064, 1145, 1145, 1218, 1218, 1239, 1239, 1307, 1307, 1359, 1360, 1437, 1439, 1501, 1502, 1589, 1589, 1610, 1612, 2158, 2158, 3127, 3127, 3133, 3134, 3151, 3152, 3183, 3183, 3265, 3267], "ζ = 1/2": [63, 67, 70, 74, 87, 91, 103, 107, 130, 134, 139, 142, 183, 188, 202, 208, 353, 356, 409, 409, 486, 490, 532, 532, 555, 556, 639, 642, 729, 731, 760, 762, 795, 798, 819, 822, 838, 839, 955, 955, 985, 987, 1025, 1025, 1034, 1036, 1063, 1063, 1146, 1146, 1217, 1217, 1237, 1240, 1307, 1307, 1359, 1359, 1438, 1439, 1501, 1502, 1587, 1588, 1610, 1613, 2158, 2160, 3127, 3127, 3134, 3134, 3151, 3152, 3183, 3183, 3262, 3267]}, "(0, ζ, 0)": {"ζ = 0": [0, 0, 0, 47, 54, 71, 79, 89, 101, 113, 124, 137, 179, 187, 192, 207, 345, 350, 404, 404, 486, 491, 531, 535, 553, 553, 640, 645, 724, 729, 748, 750, 794, 799, 823, 832, 836, 836, 951, 952, 982, 986, 1022, 1024, 1034, 1041, 1064, 1064, 1144, 1145, 1219, 1219, 1240, 1241, 1306, 1306, 1360, 1362, 1438, 1439, 1500, 1502, 1590, 1590, 1610, 1612, 2158, 2158, 3128, 3128, 3133, 3133, 3152, 3153, 3183, 3183, 3261, 3278], "ζ = 1/4*": [25, 35, 43, 53, 60, 72, 78, 82, 105, 106, 112, 120, 176, 186, 188, 206, 347, 352, 408, 408, 486, 491, 532, 535, 553, 554, 639, 644, 726, 730, 747, 749, 795, 799, 824, 829, 836, 837, 949, 949, 982, 985, 1022, 1025, 1034, 1039, 1064, 1065, 1145, 1147, 1218, 1220, 1239, 1241, 1307, 1307, 1358, 1361, 1438, 1439, 1502, 1503, 1590, 1590, 1612, 1612, 2158, 2159, 3127, 3127, 3133, 3134, 3152, 3153, 3183, 3183, 3262, 3274], "ζ = 1/2": [39, 45, 53, 64, 74, 79, 86, 87, 93, 93, 98, 100, 175, 179, 187, 205, 350, 353, 412, 412, 486, 492, 532, 534, 554, 555, 639, 642, 729, 729, 746, 748, 797, 798, 825, 827, 837, 838, 946, 947, 982, 985, 1023, 1025, 1034, 1036, 1065, 1066, 1146, 1148, 1218, 1222, 1239, 1240, 1307, 1308, 1356, 1360, 1438, 1439, 1503, 1503, 1590, 1590, 1613, 1614, 2158, 2159, 3127, 3127, 3134, 3134, 3152, 3152, 3183, 3183, 3262, 3272]}, "(0, 0, ζ)": {"ζ = 0": [0, 0, 0, 47, 54, 73, 79, 89, 100, 113, 124, 136, 179, 187, 192, 207, 345, 350, 404, 404, 486, 491, 532, 534, 553, 554, 640, 646, 725, 728, 748, 750, 794, 799, 828, 829, 835, 836, 951, 951, 982, 986, 1022, 1024, 1035, 1041, 1063, 1065, 1144, 1145, 1219, 1220, 1240, 1241, 1306, 1306, 1360, 1362, 1437, 1439, 1501, 1502, 1590, 1591, 1611, 1612, 2158, 2158, 3127, 3128, 3133, 3133, 3152, 3152, 3183, 3183, 3272, 3272], "ζ = 1/4*": [11, 19, 34, 39, 61, 63, 77, 92, 97, 112, 126, 134, 181, 190, 190, 204, 346, 350, 404, 404, 487, 490, 532, 534, 553, 553, 641, 645, 726, 728, 748, 750, 794, 798, 828, 829, 835, 836, 951, 951, 982, 985, 1022, 1024, 1036, 1040, 1063, 1064, 1144, 1145, 1219, 1220, 1240, 1241, 1306, 1306, 1360, 1362, 1437, 1438, 1501, 1502, 1591, 1591, 1611, 1612, 2158, 2158, 3127, 3128, 3133, 3133, 3152, 3152, 3183, 3183, 3272, 3272], "ζ = 1/2": [22, 22, 43, 43, 65, 65, 74, 74, 106, 106, 130, 130, 186, 186, 198, 198, 348, 348, 404, 404, 488, 488, 533, 533, 553, 553, 643, 643, 727, 727, 749, 749, 796, 796, 829, 829, 836, 836, 951, 951, 984, 984, 1023, 1023, 1038, 1038, 1064, 1064, 1145, 1145, 1219, 1219, 1240, 1240, 1306, 1306, 1361, 1361, 1438, 1438, 1502, 1502, 1591, 1591, 1611, 1611, 2158, 2158, 3128, 3128, 3133, 3133, 3152, 3152, 3183, 3183, 3272, 3272]}}, "density_of_states": {"bin_width_cm-1": 200, "percent_of_modes": [20, 4, 10, 10, 10, 10, 10, 8, 3, 0, 3, 0, 0, 0, 0, 10, 3]}, "mean_frequency_cm-1": 1111, "mean_frequency_by_element_cm-1": {"C": 804, "H": 1626, "N": 681}, "debye_temperature_of_the_mean_frequency_K": 2131, "widest_gap_cm-1": 967, "branch_groups": [{"branches": 12, "range_cm-1": [0, 145], "kinetic_energy_percent": {"C": 77, "N": 15}}, {"branches": 4, "range_cm-1": [175, 208], "kinetic_energy_percent": {"C": 84, "H": 14}}, {"branches": 2, "range_cm-1": [345, 358], "kinetic_energy_percent": {"C": 81, "H": 17}}, {"branches": 2, "range_cm-1": [404, 418], "kinetic_energy_percent": {"C": 57, "N": 22, "H": 21}}, {"branches": 2, "range_cm-1": [485, 492], "kinetic_energy_percent": {"C": 87}}, {"branches": 2, "range_cm-1": [531, 535], "kinetic_energy_percent": {"C": 94}}, {"branches": 2, "range_cm-1": [553, 556], "kinetic_energy_percent": {"C": 80, "H": 11}}, {"branches": 2, "range_cm-1": [637, 646], "kinetic_energy_percent": {"C": 62, "N": 33}}, {"branches": 2, "range_cm-1": [724, 733], "kinetic_energy_percent": {"C": 44, "H": 40, "N": 16}}, {"branches": 2, "range_cm-1": [746, 762], "kinetic_energy_percent": {"H": 84, "C": 15}}, {"branches": 2, "range_cm-1": [794, 799], "kinetic_energy_percent": {"C": 71, "N": 16, "H": 13}}, {"branches": 4, "range_cm-1": [818, 845], "kinetic_energy_percent": {"H": 73, "C": 25}}, {"branches": 2, "range_cm-1": [946, 955], "kinetic_energy_percent": {"H": 74, "C": 26}}, {"branches": 2, "range_cm-1": [982, 987], "kinetic_energy_percent": {"H": 69, "C": 30}}, {"branches": 2, "range_cm-1": [1022, 1027], "kinetic_energy_percent": {"H": 72, "C": 27}}, {"branches": 2, "range_cm-1": [1034, 1041], "kinetic_energy_percent": {"C": 69, "H": 19, "N": 13}}, {"branches": 2, "range_cm-1": [1063, 1066], "kinetic_energy_percent": {"C": 58, "H": 31, "N": 11}}, {"branches": 2, "range_cm-1": [1143, 1148], "kinetic_energy_percent": {"H": 64, "C": 33}}, {"branches": 2, "range_cm-1": [1217, 1222], "kinetic_energy_percent": {"H": 55, "C": 41}}, {"branches": 2, "range_cm-1": [1237, 1241], "kinetic_energy_percent": {"C": 58, "H": 40}}, {"branches": 2, "range_cm-1": [1306, 1309], "kinetic_energy_percent": {"C": 70, "N": 21}}, {"branches": 2, "range_cm-1": [1356, 1362], "kinetic_energy_percent": {"H": 69, "C": 29}}, {"branches": 2, "range_cm-1": [1436, 1439], "kinetic_energy_percent": {"H": 39, "C": 36, "N": 25}}, {"branches": 2, "range_cm-1": [1500, 1503], "kinetic_energy_percent": {"C": 53, "H": 43}}, {"branches": 2, "range_cm-1": [1587, 1591], "kinetic_energy_percent": {"C": 77, "H": 17}}, {"branches": 2, "range_cm-1": [1610, 1614], "kinetic_energy_percent": {"C": 81, "H": 11}}, {"branches": 2, "range_cm-1": [2158, 2160], "kinetic_energy_percent": {"C": 89, "H": 11}}, {"branches": 4, "range_cm-1": [3127, 3134], "kinetic_energy_percent": {"H": 92}}, {"branches": 2, "range_cm-1": [3151, 3153], "kinetic_energy_percent": {"H": 91}}, {"branches": 2, "range_cm-1": [3183, 3183], "kinetic_energy_percent": {"H": 91}}, {"branches": 2, "range_cm-1": [3261, 3278], "kinetic_energy_percent": {"H": 84, "C": 16}}], "zero_point_energy_meV_per_atom": 206.6, "vibrational_free_energy_meV_per_atom": {"50 K": 206, "100 K": 205, "200 K": 199, "298 K": 190, "600 K": 142, "1000 K": 41}, "vibrational_entropy_J_per_K_mol_atoms": {"50 K": 1.5, "100 K": 3.8, "200 K": 7.6, "298 K": 10.8, "600 K": 19.5, "1000 K": 28.5}, "isochoric_heat_capacity_J_per_K_mol_atoms": {"50 K": 2.5, "100 K": 4.3, "200 K": 6.8, "298 K": 9.4, "600 K": 15.6, "1000 K": 19.5}, "isochoric_specific_heat_at_298_K_J_per_g_K": 1.19, "mean_on_site_force_constant_N_per_m": {"C": 793, "H": 224, "N": 599}, "rms_displacement_along_one_axis_at_298_K_Å": null, "rms_displacement_along_one_axis_at_0_K_Å": null, "rms_displacement_by_axis_at_298_K_Å": null}, "ground_state": {"method": "r²SCAN+rVV10", "program": "dft", "energy_above_hull_meV_per_atom": 366, "magnetic_order": "none"}, "notes_on_the_results": {"notes": ["The mode of 22 cm⁻¹ at q = (0, 0, 1/2) is within the calculation's noise of zero, and so might be imaginary.", "The zone's boundary is listed only where a wave doubles the cell. The softest mode there has 77% of its kinetic energy on C and 17% on N, and moves the atoms mostly along a.", "A mode at Γ or on the zone's boundary is too soft, beside the calculation's noise, to be sure of its frequency or that it's real, so the displacements are unsettled and may be far off, and the sums at 50 to 200 K are less sure than the rest.", "The remaining notes are on the crystal's structure and ground state.", "Its volume ends 6% smaller than in the measured structure from which it began. The calculation leaves out thermal and zero-point expansion."]}, "run_times": {"this_property": ["r²SCAN+rVV10 single point (26 atoms, 48 k-points): 37 s on 4 vCPUs (Intel Xeon).", "r²SCAN+rVV10 single point, 351 runs: from 3 s (26 atoms, 48 k-points) to 18 s (52 atoms, 24 k-points) on 16 vCPUs, summing to 50 min.", "r²SCAN DFPT permittivity and Born charges with their ground state (26 atoms, 36 k-points, further k-points of its own for the field's response): 10 s on 16 vCPUs (AMD EPYC).", "phonopy, phonon spectrum and thermal properties from given force constants (26 atoms): 9 s on 4 vCPUs (AMD EPYC).", "phonopy, phonon density of states from given force constants (26 atoms): 5 s on 4 vCPUs (AMD EPYC).", "phonopy, phonon dispersion from given force constants (26 atoms): 3 s on 4 vCPUs (AMD EPYC).", "Together these used 13 vCPU-hours."]}}